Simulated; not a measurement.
{"formula": "BaMg2IrGe", "space_group": "P4/mmm", "property": "magnetic ground state among collinear orders", "method": {"name": "r²SCAN", "program": "dft", "known_error": "On metals with no moment on V to Ni or in an f shell in our tests, it told rightly whether a magnet has a net moment or is an antiferromagnet in 4 of 7, gave moments to 7 of 18 that have no magnetic order, and made weak magnets' moments several times too large. Its competing phases and elements may have used any of our builds. Put on one zero, their energies agreed within 0.13 meV per atom in nine of ten, but about one magnetic run in fifty ended in another state."}, "notes": ["The moments are spins alone, and a site's is that within a sphere whose radius is about 0.4 of its atom's shortest bond.", "The values with spin–orbit coupling rest on a further run, with no atom moved and the spins started along c. All the others leave it out.", "The polarisation is averaged over about 0.1 eV."], "caution": "Some of these results are doubtful; see the notes after them.", "structure": {"cell": {"a": 5.089, "c": 4.764}, "sites": [["Ba", "1a", 0, 0, 0], ["Mg", "2e", 0, 0.5, 0.5], ["Ir", "1d", 0.5, 0.5, 0.5], ["Ge", "1c", 0.5, 0.5, 0]], "relaxed_in": "r²SCAN", "starting_structure": "a calculated one from the Alexandria database"}, "values": {"magnetic_order": "ferromagnetic", "kind_of_order_is_decided_in_this_method": true, "net_moment_μB_per_formula_unit": 0.48, "magnetisation_T": 0.045, "site_moments_μB": {"Ba": 0.08, "Ir": 0.11}, "spin_polarisation_at_fermi_level_percent": 2, "with_spin_orbit": {"net_spin_moment_μB_per_formula_unit": 0.55}, "without_it_on_the_same_k_points": {"net_spin_moment_μB_per_formula_unit": 0.55}, "list_of_orders": [{"order": "parallel spins", "energy_meV_per_magnetic_atom": 0}, {"order": "no moments", "energy_meV_per_magnetic_atom": 4.2}]}, "ground_state": {"method": "r²SCAN", "program": "dft", "energy_above_hull_meV_per_atom": 115}, "notes_on_the_results": {"notes": ["By their coarse meshes of k-points, the list's energies can be several meV off.", "DFT often gives a metal weak moments that the real one lacks, so this one's may not be real.", "This is the lowest state found from six collinear starts. The list's distances and energies, per Ir, are from rougher runs with fewer k-points, on the structure relaxed from parallel spins. With the two compared states relaxed and with the full k-points, the best other state lies 5.2 meV per Ir higher. Most of the moment lies outside the spheres of the atoms that count as magnetic, so these energies aren't couplings between those atoms' spins."]}}